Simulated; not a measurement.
{"formula": "BiAsSe3", "space_group": "R3m", "property": "dielectric response", "method": {"name": "r²SCAN perturbation theory for the field, and r²SCAN+rVV10 finite displacements for the vibrations, at 0 K", "program": "dft", "known_error": "In our tests of r²SCAN on salts of Pb or Bi, without spin–orbit coupling, the static permittivity was typically 17% from the measured one and up to 68% (12 crystals), and the electronic permittivity was typically 26% too low where it was over 10 (6 crystals)."}, "notes": ["r²SCAN can greatly overstate the polar distortion of a salt of Pb or Bi, and the frequencies and the static permittivity may then be well off.", "The indices and the reflectance, at normal incidence, hold well below the gap and above the vibrations, and the polarisability is by Clausius and Mossotti's relation. A single permittivity is a mean over directions, and the single index and the reflectance follow from the mean electronic permittivity. The principal indices are listed lowest first, and the birefringence is their spread.", "Tensors have x along a and y in the plane of a and b, and a Born tensor is that of the atom at its site's listed position, with a row for each direction of the field. An element's sites are numbered in the structure's order.", "The listed frequencies are harmonic, at Γ and transverse, with each degenerate set given once. Stability away from Γ wasn't calculated.", "The static permittivity is for a cell that keeps its shape, so it leaves out any part from a piezoelectric strain.", "The remaining notes are on the crystal's structure and ground state.", "The ground state's two gaps alone don't show whether spin–orbit coupling has inverted the bands.", "Without spin–orbit coupling, the gap in r²SCAN+rVV10 of a compound of Pb, Bi or Po can be far wider than the real one, as it is in PbTe and Bi₂Te₃.", "With spin–orbit coupling a gap in r²SCAN+rVV10 is usually too narrow, unless the bands are inverted, so it needn't be nearer the real one than the gap without."], "caution": "Some of these results are doubtful; see the notes after them.", "structure": {"cell": {"a": 3.954, "c": 28.77}, "sites": [["Bi", "3a", 0, 0, 0], ["As", "3a", 0, 0, 0.2044], ["Se", "3a", 0, 0, 0.3912], ["Se", "3a", 0, 0, 0.5966], ["Se", "3a", 0, 0, 0.8237]], "relaxed_in": "r²SCAN+rVV10", "starting_structure": "a calculated one, made by putting other elements into a structure from the Materials Project or the Crystallography Open Database and relaxing it with the learned potential PET-OMat"}, "values": {"static_permittivity": 402, "electronic_permittivity": 21.1, "ionic_permittivity": 381, "refractive_index": 4.59, "principal_refractive_indices": [3.715, 4.975, 4.975], "birefringence": 1.26, "reflectance_below_the_gap": 0.413, "electronic_polarisability_Å3_per_formula_unit": 27.0, "static_permittivity_tensor": [[595, 0, 0], [0, 595, 0], [0, 0, 16.9]], "electronic_permittivity_tensor": [[24.8, 0, 0], [0, 24.8, 0], [0, 0, 13.8]], "born_charges_e": [{"site": "Bi", "mean": 5.04, "tensor": [[6.12, 0, 0], [0, 6.12, 0], [0, 0, 2.88]]}, {"site": "As", "mean": 6.17, "tensor": [[8.36, 0, 0], [0, 8.36, 0], [0, 0, 1.77]]}, {"site": "Se1", "mean": -3.11, "tensor": [[-4.06, 0, 0], [0, -4.06, 0], [0, 0, -1.2]]}, {"site": "Se2", "mean": -4.54, "tensor": [[-5.22, 0, 0], [0, -5.22, 0], [0, 0, -3.18]]}, {"site": "Se3", "mean": -3.56, "tensor": [[-5.21, 0, 0], [0, -5.21, 0], [0, 0, -0.27]]}], "infrared_active_frequencies_cm-1": [31, 59, 87, 139, 141, 155, 191, 219], "permittivity_that_each_adds": [324, 55.8, 0.02, 0.07, 0.19, 0.67, 0.28, 0.05], "other_optical_frequencies_cm-1": [], "highest_polar_longitudinal_frequency_cm-1": 221}, "ground_state": {"method": "r²SCAN+rVV10", "program": "dft", "energy_above_hull_meV_per_atom": 53, "magnetic_order": "none"}, "notes_on_the_results": {"notes": ["The least direct gap is only 0.58 eV in r²SCAN, whose gaps are usually too narrow, and spin–orbit coupling is left out, so the electronic permittivity and the figures that follow from it may be far off.", "Of the 381 that the ions add to the mean permittivity, 324 comes from the vibration at 31 cm⁻¹ (kinetic energy 78% As and 20% Se) and 55.8 from that at 59 cm⁻¹ (56% Se and 44% Bi). The polar vibrations' mean frequency, weighted by what each adds and taken over inverse squares, is 33 cm⁻¹.", "The lowest optical vibration's kinetic energy is 78% As and 20% Se, and the highest one's 56% As and 41% Se.", "Spin–orbit coupling may invert the bands, and these values, which leave it out, could then be far off."]}, "run_times": {"this_property": ["r²SCAN+rVV10 finite-difference Γ-point phonons with their ground state, 2 runs (5 atoms): 36 s (392 k-points) and 1.9 min (1,350 k-points) on 16 vCPUs (AMD EPYC).", "r²SCAN DFPT permittivity and Born charges with their ground state (5 atoms, 392 k-points, 2,646-point k-mesh for the density and further k-points of its own for the field's response): 3.1 min on 4 vCPUs (Intel Xeon 6975P-C).", "Together these used 53 vCPU-minutes."]}}